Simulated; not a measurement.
{"formula": "Co2RuTa4Se12", "space_group": "C2/m", "property": "plasma frequency and Fermi velocity", "method": {"name": "r²SCAN+rVV10", "program": "The DFT code and BoltzTraP2 26.3.1", "known_error": "In our tests on 28 metals, its plasma frequencies missed the measured ones by 13% in the median and were mostly too high, most of all in the magnets Fe and FeSn, at 1.7 and 2.6 times the measured."}, "notes": ["BoltzTraP2 interpolated the bands from 3326 irreducible k-points. The sums over the Fermi surface are at 300 K, without spin–orbit coupling. The plasma frequency is Drude's, unscreened. All electrons are taken to have one mean free path λ, which isn't calculated. Correlations that make electrons heavier are left out.", "These are the figures of the magnetic order that is given, and can change much with that order.", "The remaining notes are on the crystal's structure and ground state.", "The magnetic orders were compared without spin–orbit coupling, which is strong on Ru, and can change which is lowest.", "r²SCAN+rVV10 can give a metal moments that are too large, or that the real one lacks, and can choose the wrong order."], "caution": "Some of these results are doubtful; see the notes after them.", "values": {"plasma_frequency_eV": 1.88, "rms_fermi_velocity_1e5_m_per_s": 3.52, "resistivity_times_mean_free_path_1e-16_ohm_m2": 55.0, "lowest_plasma_frequency_eV": 0.33, "highest_plasma_frequency_eV": 3.19, "resistivity_times_mean_free_path_along_best_axis_1e-16_ohm_m2": 19.6, "resistivity_times_mean_free_path_along_worst_axis_1e-16_ohm_m2": null, "spin_polarisation_of_current_percent": -5}, "structure": {"cell": {"a": 13.265, "b": 3.375, "c": 19.212, "beta": 110.72}, "sites": [["Co", "4i", 0.2308, 0, 0.2831], ["Ru", "2a", 0, 0, 0], ["Ta", "4i", 0.255, 0, 0.5947], ["Ta", "4i", 0.3783, 0, 0.8539], ["Se", "4i", 0.0374, 0, 0.8845], ["Se", "4i", 0.1308, 0, 0.4486], ["Se", "4i", 0.194, 0, 0.0722], ["Se", "4i", 0.1869, 0, 0.7638], ["Se", "4i", 0.3811, 0, 0.3955], ["Se", "4i", 0.3998, 0, 0.7222]], "relaxed_in": "r²SCAN+rVV10", "starting_structure": "a calculated one from the Open Quantum Materials Database"}, "ground_state": {"method": "r²SCAN+rVV10", "program": "dft", "energy_above_hull_meV_per_atom": 44, "magnetic_order": "ferromagnetic", "kind_of_order_is_decided_in_this_method": false}, "notes_on_the_results": {"notes": ["The plasma frequency is 3.19 eV along b, 0.55 along a and 0.33 normal to the ab plane, with a root mean square of 1.88.", "The resistivity times λ is 19.6 × 10⁻¹⁶ Ω m² along b, 360 along a and 1300 normal to the ab plane, with a harmonic mean of 55.0. A product of over 999 isn't given as a value, since it is only rough, and the k-mesh's noise can make it far too low.", "The mean plasma frequency is 1.29 eV for the majority spin and 1.36 eV for the minority spin, which add in squares. In these sums the two spins have 0.07 and 0.16 states per eV and atom, with root-mean-square velocities of 4.34 and 3.08 × 10⁵ m/s. With one relaxation time, the current's spin polarisation is 5%, in favour of the minority spin.", "Its free electrons move almost only along one direction. Such a metal often opens a gap by a Peierls distortion, which needs a larger cell or less symmetry than the relaxation allows.", "The remaining notes are on the crystal's structure and ground state.", "The magnetic order is undecided, since the lowest states are too close to rank with confidence."]}, "run_times": {"this_property": ["r²SCAN+rVV10 single point with band energies, 18 runs (19 atoms, 320 k-points, spin-polarised): from 71 s (bands at 157 k-points) to 7.8 min (bands at 320 k-points) on 16 vCPUs, summing to 71 min.", "BoltzTraP2, band interpolation and Boltzmann transport, 4 runs (19 atoms, 12 bands): from 2 s (62 irreducible k-points) to 6 s (1,202 irreducible k-points) on 4 vCPUs (AMD EPYC), summing to 14 s.", "BoltzTraP2, band interpolation and Boltzmann transport (19 atoms, 12 bands, 3,326 irreducible k-points): 28 s on 32 vCPUs (Intel Xeon).", "Together these used 19 vCPU-hours."]}}